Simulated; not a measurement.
{"formula": "Mn2Co2RhPtAl2", "space_group": "P-4m2", "property": "magnetocrystalline anisotropy and orbital moments", "method": {"name": "r²SCAN with spin–orbit coupling, in the projected form, by second variation, summed by tetrahedra, without the spins' canting", "program": "dft", "known_error": "On 20 ferromagnetic metals in our tests, given their measured structures and orders, it had the measured easy direction for 16 and the anisotropy constant within a factor of two for 10, but another order can reverse its sign. r²SCAN has no unique form for spins that can tilt. On 60 random magnets with small cells, in the DFT code but with smearing, older PAW data and coarser k-meshes, the spin–orbit part in its multicollinear form, which we trust less, differed from the projected form's by a median of 21%, and had the other sign for 6."}, "notes": ["With so heavy an element, second variation can be a third off a self-consistent result.", "The anisotropy is for 0 K, and includes the dipolar energy. We haven't tested the orbital moments against measurements.", "An element's sites are numbered as they come in the structure.", "The remaining notes are on the crystal's structure and ground state.", "r²SCAN puts the magnetic metals Cr, Fe and Co too low in energy beside many of their compounds, so one that has been made can seem unstable, most of all where that element is among its competing phases.", "r²SCAN can give a metal moments that are too large, or that the real one lacks, and can choose the wrong order."], "caution": "Some of these results are doubtful; see the notes after them.", "values": {"anisotropy_constant_MJ_per_m3": -0.19, "anisotropy_energy_meV_per_magnetic_atom": -0.031, "easy_plane_at_right_angles_to": "c", "direction_is_clear_of_the_k_point_error": false, "spin_magnetisation_T": 1.05, "orbital_moments_μB": {"spins along c": {"Mn": 0.023, "Co1": 0.032, "Co2": 0.021, "Rh": -0.008, "Pt": 0.021}, "spins along a": {"Mn": 0.024, "Co1": 0.023, "Co2": 0.029, "Rh": -0.009, "Pt": 0.022}}}, "structure": {"cell": {"a": 4.177, "c": 5.913}, "sites": [["Mn", "2g", 0, 0.5, 0.2453], ["Co", "1a", 0, 0, 0], ["Co", "1c", 0.5, 0.5, 0.5], ["Rh", "1b", 0.5, 0.5, 0], ["Pt", "1d", 0, 0, 0.5], ["Al", "2g", 0, 0.5, 0.7547]], "relaxed_in": "r²SCAN", "starting_structure": "a calculated one from the Open Quantum Materials Database"}, "ground_state": {"method": "r²SCAN", "program": "dft", "energy_above_hull_meV_per_atom": 49, "magnetic_order": "ferromagnetic"}, "notes_on_the_results": {"notes": ["Spin–orbit coupling is added to the collinear state by second variation. In r²SCAN the spin moments within atomic spheres are Mn 3.46, Co1 1.27, Co2 1.34, Rh 0.25, Pt 0.19, Al −0.09 μB. The magnetic atoms are taken to be those of Mn, Co1 and Co2.", "The spins come out lying in the plane at right angles to c. Along c they cost 0.0308 meV per magnetic atom more, so K = −0.191 MJ/m³, to within about 0.116 from the k-points and how they are summed. K is too near its error, so which direction is easier isn't settled.", "In meV per magnetic atom, the energy along a less that along c is made of −0.0287 from spin–orbit coupling in second variation with smearing, −0.0021 from removing the smearing and +0.0000 from the dipolar fields between the atoms (without a sample's shape). Half the change in each element's spin–orbit energy is Mn −0.0080, Co +0.0000, Rh −0.0178, Pt −0.0021, Al −0.0005. That splits what two elements cause together equally between them, and would add up to the first part if second order were exact.", "Orbital moments are means over a site's atoms, projected on orthogonalised (Löwdin) atomic orbitals, in second variation, and positive where parallel to the atom's spin.", "The anisotropy field 2|K|/M would be 0.46 T, but no field, magnetic hardness or energy product is given as a value, since K's sign isn't settled.", "The dipolar part is summed over the spin density of the run without spin–orbit coupling. It leaves out each atom's field on itself, taking an atom to be all the points that lie nearest to it.", "In its projected form, r²SCAN sees the spin density only along the direction that is being tested, so a tilt of the spins away from that direction has no exchange field. Symmetry lets the spins cant when they lie along some of these directions. The projected form leaves out the energy of that canting, which can exceed the whole anisotropy, and reverse its sign.", "The finest k-mesh has 15,309 points. The directions' energies are summed on it by tetrahedra, which have no smearing but converge more slowly with the k-mesh. The density, the spin and orbital moments and the elements' shares have a Gaussian smearing of 0.1 eV. The PAW data and the cutoff, of 627 eV, are the defaults of the DFT code."]}, "run_times": {"this_property": ["r²SCAN single point (8 atoms, 567 k-points, spin-polarised): 91 s on 4 vCPUs (Intel Xeon).", "NumPy and SciPy, dipolar sum over the spin density: 9 s on 4 vCPUs (Intel Xeon).", "r²SCAN single point with force-theorem magnetic anisotropy, continued from the converged state, 2 runs (8 atoms, 567 k-points, spin-polarised): 13 min (4,536-point k-mesh for the non-self-consistent bands) and 28 min (15,309-point k-mesh for the non-self-consistent bands) on 4 vCPUs (Intel Xeon).", "Together these used 2.9 vCPU-hours."]}}